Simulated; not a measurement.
{"formula": "CaCo4Sn2Ge4", "space_group": "I-42m", "property": "Bader charges", "method": {"name": "r²SCAN, with Bader's analysis of the density", "program": "our DFT code", "known_error": "In our tests on over 100 crystals, our DFT code's and VASP's mean charges of an element differed by 0.01 e in the median, and by about 0.3 e at most, in perchlorates, where our DFT code's match a calculation with all the electrons."}, "notes": ["A Bader charge is not an oxidation state: in a salt it's usually smaller, and in an alloy it also counts how the atoms share the space.", "Our own script averages the atoms' charges, and gives any maximum of the density on a bond between two like atoms of a non-metal or metalloid to those atoms.", "Electrons between the atoms, as in an electride, count as an atom's unless the density has a maximum there.", "The values leave out spin–orbit coupling.", "The remaining notes are on the crystal's structure and ground state.", "r²SCAN puts the magnetic metals Cr, Fe and Co too low in energy beside many of their compounds, so one that has been made can seem unstable, most of all where that element is among its competing phases."], "values": {"mean_charges_e": {"Ca": 1.37, "Co": -0.35, "Sn": 0.29, "Ge": -0.14}, "mean_basin_volumes_Å3": {"Ca": 13.0, "Co": 13.1, "Sn": 20.6, "Ge": 18.1}}, "structure": {"cell": {"a": 6.53, "c": 8.398}, "sites": [["Ca", "2a", 0, 0, 0], ["Co", "8i", 0.1615, 0.1615, 0.4066], ["Sn", "4c", 0, 0.5, 0], ["Ge", "8i", 0.1783, 0.1783, 0.6988]], "relaxed_in": "r²SCAN", "starting_structure": "a calculated one from the Open Quantum Materials Database"}, "ground_state": {"method": "r²SCAN", "program": "our DFT code", "energy_above_hull_meV_per_atom": 34, "magnetic_order": "none"}, "run_times": {"this_property": ["Our DFT code, r²SCAN single point with Bader charges (11 atoms, 8×8×8 k-mesh): 69 s on 4 vCPUs (AMD EPYC)."]}}